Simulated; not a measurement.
{"formula": "MgSi2", "space_group": "R-3m", "property": "plasma frequency and Fermi velocity", "method": {"name": "r²SCAN", "program": "The DFT code and BoltzTraP2 26.3.1", "known_error": "In our tests on 28 metals, its plasma frequencies missed the measured ones by 13% in the median and were mostly too high, most of all in the magnets Fe and FeSn, at 1.7 and 2.6 times the measured."}, "notes": ["BoltzTraP2 interpolated the bands from 396 irreducible k-points. The sums over the Fermi surface are at 300 K, without spin–orbit coupling. The plasma frequency is Drude's, unscreened. All electrons are taken to have one mean free path λ, which isn't calculated. Correlations that make electrons heavier are left out."], "caution": "The crystal's structure or ground state is in some doubt; see the notes after the results.", "values": {"plasma_frequency_eV": 4.77, "rms_fermi_velocity_1e5_m_per_s": 8.27, "resistivity_times_mean_free_path_1e-16_ohm_m2": 18.7, "lowest_plasma_frequency_eV": 3.95, "highest_plasma_frequency_eV": 6.07, "resistivity_times_mean_free_path_along_best_axis_1e-16_ohm_m2": 12.6, "resistivity_times_mean_free_path_along_worst_axis_1e-16_ohm_m2": 24.9}, "structure": {"cell": {"a": 3.733, "c": 14.282}, "sites": [["Mg", "3a", 0, 0, 0], ["Si", "6c", 0, 0, 0.2018]], "relaxed_in": "r²SCAN", "starting_structure": "a calculated one from the Alexandria database"}, "ground_state": {"method": "r²SCAN", "program": "dft", "energy_above_hull_meV_per_atom": 133, "magnetic_order": "none"}, "notes_on_the_results": {"notes": ["The plasma frequency is 3.95 eV in the ab plane and 6.07 along c, with a root mean square of 4.77. On their own k-mesh, these sums have 0.24 states per eV and atom at the Fermi level.", "The resistivity times λ is 24.9 × 10⁻¹⁶ Ω m² in the ab plane and 12.6 along c, with a harmonic mean of 18.7.", "The remaining notes are on the crystal's structure and ground state.", "Learned potentials relaxed some other structures of this formula and put them higher, and DFT didn't calculate them, so one may still be lower."]}, "run_times": {"this_property": ["r²SCAN single point with band energies, 3 runs (3 atoms, 864 k-points): from 7 s (bands at 165 k-points) to 8 s (bands at 320 k-points) on 4 vCPUs (AMD EPYC), summing to 23 s.", "BoltzTraP2, band interpolation and Boltzmann transport, 2 runs (3 atoms, 3 bands): 7 s (165 irreducible k-points) and 8 s (396 irreducible k-points) on 4 vCPUs (Intel Xeon).", "Together these used 2.5 vCPU-minutes."]}}